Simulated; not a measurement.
{"step": "Si3H8* + I* → SiH3SiH2SiH2* + HI*", "face": "Mo₃Si(110)", "about": "Part of a network of reactions for the thermal atomic layer deposition of Mo3Si on itself. The slab was cut from the crystal at rev-vdW-DF2's lattice (a = 4.891 Å), and is 6.7 Å thick, with its lowest 44% of atoms held and Si outermost. In rev-vdW-DF2 it had the lowest surface energy of 15 endings of 5 low-index faces that aren't polar, each in its smallest cell, at chemical potentials midway between those of the film's equilibria with its two neighbouring solids. In rev-vdW-DF2's tests of this slab with Cl, CO and an adatom, a finer k-mesh than the energies' moved an energy of adsorption by up to 0.008 eV (0.5%), a wider cell (where the site was the same) by 0.005 eV (0.3%), and more held layers by 0.05 eV (3.1%), where the percentages are of those energies' mean size.", "method": "Plane-wave PAW DFT in our DFT code. rev-vdW-DF2 made the structures and vibrations, from starts that learned potentials proposed, and r²SCAN+rVV10, optB88-vdW and RPBE are single points on those structures. optB88-vdW is close kin to rev-vdW-DF2, so their agreement shows little, and RPBE has no dispersion, so it binds large fragments too weakly. A star marks what is adsorbed. Each fragment is alone in its cell on a clean face, where a film that grows is crowded and rough. Energies are electronic, with no zero-point energy unless they say so. The slab is Mo48Si24, with its lowest 32 atoms held, in a cell of 1.35 nm² by 25 Å, with a dipole correction. Its k-mesh is 2×2 shifted for structures and 3×3 shifted for energies, which are extrapolated from a Gaussian smearing of 0.2 eV. Each energy had a search for lower electronic states. rev-vdW-DF2's also tested for a magnet, and the other methods have spin only where it found one. Wavenumbers are with the slab held still, so by the reduced mass the stretch of a bond to one of its atoms is too low, by up to about half where that atom is much the lighter. Reactants and products are each at their lowest found, and apart, from runs that aren't among those timed here. For a metal complex that any cycle doses, a whole silane, H2, O2, O3 and N2O, that is only among the forms in which it lands from the gas. Atoms count as bonded within 1.22 times the sum of their covalent radii plus 0.1 Å, and hollows of different stacking aren't told apart.", "search": "The learned potential PET-MAD began 18 scans and 40 guesses with the bonds half made, and refined the lowest, which it also tried at 24 other places. Another learned potential climbed from 32 copies of the lowest tops. DFT tried 3 of the lowest paths, and a lower one may exist. Moves between sites and conformers are taken to be faster than the step. One calculator jumped between all these structures, which is the likely cause of any warning on its trajectory's energy.", "known_errors": ["Against 15 barriers of small molecules on Ru, Rh, Ir and NiAl, derived from measurements (three are those of functionals that match molecular beams, one of them RPBE), the mean absolute error was 0.41 eV (46% of the mean size) in rev-vdW-DF2, 0.50 (55%) in r²SCAN+rVV10, 0.35 (39%) in optB88-vdW and 0.16 (18%) in RPBE. On average rev-vdW-DF2 put the 7 from the gas 0.56 eV (77%) too low, the 5 splittings on the surface 0.29 eV (31%) too low and the 3 recombinations 0.28 eV (22%) too high. In rev-vdW-DF2, 29 differences between them of over 0.2 eV (0.87 on average) were 58% off, and 86% had the right sign. So rev-vdW-DF2 missed our pass mark (0.2 eV and 25%, with differences under 50% off and 85% right in sign). RPBE met it. Trends between faces are barely tested. No measured case had a halogen, a precursor or a large ligand, or was on Mo or a silicide.", "A random 162 steps were searched again on PET-MAD alone, about three times as hard and from another seed. In rev-vdW-DF2 its top was over 0.1 eV lower (about 14% of a typical barrier) in 24, and that much higher in 11. Only 10 of the lower ones were converged saddles that lead to the products, and those were at most 0.5 eV lower.", "As a test of the program alone, VASP made r²SCAN+rVV10 single points on the same structures for 1099 steps of smaller fragments without spin. Its barriers differed from our DFT code's by a mean 0.004 eV (0.6% of their mean size), and by at most 0.03."], "outcome": "The top is a saddle that was converged on DFT's forces, with a negative curvature along its mode. DFT relaxations from its two sides gave the structures before and after it. Those could stop at 0.05 eV/Å, so either may be a shelf and no true minimum.", "top_above_the_reactants_eV": {"rev-vdW-DF2": 1.16, "r²SCAN+rVV10": 1.19, "optB88-vdW": 1.22, "RPBE": 1.27, "range": "0.11 eV, 9% of their mean size (0.06 eV without RPBE)"}, "reaction_energy_eV": {"rev-vdW-DF2": 0.92, "r²SCAN+rVV10": 0.9, "optB88-vdW": 0.99, "RPBE": 0.84, "range": "0.15 eV, 16% of their mean size (0.09 eV without RPBE)", "signs": "agree"}, "rates": {"about": "By transition-state theory, at kT/h over the highest in free energy of the top and the two sides, with no tunnelling, diffusion or count of equivalent paths. Where two fragments meet, a constant is per site, and is to be multiplied by both coverages. The adsorbate's atoms vibrate harmonically on a rigid slab, with imaginary modes and those under 50 cm⁻¹ raised to that, which understates the entropy of what is loosely bound.", "°C": [200, 300, 400], "forward": {"rev-vdW-DF2_zero_point_change_to_the_top_eV": -0.08, "rev-vdW-DF2_prefactor_over_the_top_at_300_°C_per_s": "2.2e+12", "log10_rate_constant_per_s": {"rev-vdW-DF2": [0.8, 2.8, 4.3], "r²SCAN+rVV10": [0.5, 2.6, 4.1], "optB88-vdW": [0.2, 2.3, 3.9], "RPBE": [-0.4, 1.9, 3.5], "range": [1.2, 0.9, 0.8], "range_without_RPBE": [0.6, 0.5, 0.4]}}, "backward": {"rev-vdW-DF2_zero_point_change_to_the_top_eV": -0.05, "rev-vdW-DF2_prefactor_over_the_top_at_300_°C_per_s": "4.9e+11", "log10_rate_constant_per_s": {"rev-vdW-DF2": [9.6, 10.0, 10.2], "r²SCAN+rVV10": [9.1, 9.6, 9.9], "optB88-vdW": [9.8, 10.1, 10.3], "RPBE": [7.6, 8.3, 8.8], "range": [2.2, 1.8, 1.5], "range_without_RPBE": [0.7, 0.5, 0.4]}}}, "in_rev-vdW-DF2": {"apart": {"Si3H8*": "Si to 1 Mo; H to 1 Mo (×3); Si to 2 Mo and 2 Si", "I*": "I to 1 Mo and 1 Si", "HI*": "I to 1 Mo", "SiH3SiH2SiH2*": "Si to 2 Mo and 1 Si; H to 1 Mo (×2); Si to 2 Mo and 2 Si"}, "along_the_path": {"before": {"eV_against_the_top_on_the_structures_mesh": -0.77, "parting_Si8–H10_Å": 1.64, "forming_H10–I12_Å": 3.58, "bonded": "Si to 2 Mo and 1 Si; H to 1 Mo (×3); Si to 1 Si; Si to 1 Mo and 1 Si; H to 1 Si; I to 1 Mo and 1 Si"}, "top": {"eV_against_the_top_on_the_structures_mesh": 0.0, "parting_Si8–H10_Å": 2.61, "forming_H10–I12_Å": 1.68, "bonded": "Si to 2 Mo and 1 Si; H to 1 Mo (×3); Si to 1 Mo and 1 Si; I to 1 Mo"}, "after": {"eV_against_the_top_on_the_structures_mesh": 0.0, "parting_Si8–H10_Å": 2.86, "forming_H10–I12_Å": 1.67, "bonded": "Si to 2 Mo and 1 Si; H to 1 Mo (×3); Si to 1 Mo and 1 Si; I to 1 Mo"}}, "at_the_top": {"bonds_to_the_slab_Å": {"Si1–Si(s)": [2.57], "Si1–Mo(s)": [2.6, 2.69], "H3–Mo(s)": [1.82], "H4–Mo(s)": [1.85], "Si8–Si(s)": [2.34], "Si8–Mo(s)": [2.9], "H9–Mo(s)": [1.95], "I12–Mo(s)": [2.9]}, "own_bonds_Å": {"Si1–H2": 1.5, "Si1–H3": 1.7, "Si1–H4": 1.71, "Si1–Si5": 2.45, "Si5–H6": 1.51, "Si5–H7": 1.5, "Si5–Si8": 2.42, "Si8–H9": 1.62, "Si8–H11": 1.51, "H10–I12": 1.68}, "bader_charge_e": -0.5, "bader_charges_e": {"Si1": 1.36, "Si5": 1.26, "Si8": 0.99, "I12": 0.07}, "work_function_eV": {"clean": 4.7, "with_it": 4.49}, "d_band_centre_of_the_bonded_atoms_when_clean_eV": -0.28, "largest_move_of_a_slab_atom_Å": 0.24, "wavenumbers_cm-1": "52i 35 83 88 101 126 150 177 180 239 270 329 338 383 399 417 512 562 576 602 631 637 686 703 873 1085 1137 1191 1404 1444 1531 1808 2037 2047 2057 2105", "structure_Å": "Si1 0.00 0.00 1.69; H2 1.00 0.23 2.78; H3 0.76 -1.47 1.27; H4 -0.41 1.65 1.49; Si5 -1.83 -1.26 2.72; H6 -1.23 -1.70 4.04; H7 -3.05 -0.45 3.06; Si8 -2.58 -3.39 1.86; H9 -4.08 -3.14 1.31; H10 -0.86 -5.15 2.75; H11 -3.01 -4.20 3.06; I12 0.30 -6.31 2.39; Mo(s) 0.66 -1.20 -0.53; Mo(s) -0.20 1.74 -0.35; Si(s) -1.81 -0.35 -0.10; Mo(s) -4.16 -3.71 -0.55; Si(s) -1.71 -4.62 0.06; Mo(s) -0.13 -6.61 -0.46"}}, "run_times": ["a search for a fragment's poses with the learned potential PET-MAD (83 atoms): 602 s on 16 vCPUs (AMD EPYC).", "a search for a step's saddles with the learned potential PET-MAD (84 atoms): 1,326 s on 16 vCPUs (AMD EPYC).", "rev-vdW-DF2 search for a saddle and its ends in our DFT code, with the learned potential PET-MAD choosing the steps, 3 runs (84 atoms): 330 to 662 s each on 16 vCPUs (AMD EPYC).", "rev-vdW-DF2 relaxation of a slab in our DFT code (72 atoms): 31 s on 16 vCPUs (AMD EPYC).", "rev-vdW-DF2 single point on a slab in our DFT code, with a search for lower electronic states, 3 runs (72 to 84 atoms): 15 to 435 s each on 16 vCPUs (AMD EPYC).", "r²SCAN+rVV10 single point on a slab in our DFT code, with a search for lower electronic states, 2 runs (72 to 84 atoms): 108 to 216 s each on 16 vCPUs (AMD EPYC).", "optB88-vdW single point on a slab in our DFT code, with a search for lower electronic states, 2 runs (72 to 84 atoms): 43 to 84 s each on 16 vCPUs (AMD EPYC).", "RPBE single point on a slab in our DFT code, with a search for lower electronic states, 2 runs (72 to 84 atoms): 35 to 71 s each on 16 vCPUs (AMD EPYC).", "searches for saddles and their ends with a learned potential, and not DFT (84 atoms): 30 s on one shared H100.", "rev-vdW-DF2 force constants of an adsorbate by finite differences in our DFT code, 2 runs (84 atoms): 628 to 784 s each on 16 vCPUs (AMD EPYC)."]}